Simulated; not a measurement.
{"formula": "AsSe2", "space_group": "C2/m", "property": "infrared spectrum", "method": {"name": "r²SCAN+rVV10, from the harmonic vibrations at Γ and the Born charges, with the response to a field in r²SCAN", "program": "dft", "known_error": "In our tests of r²SCAN on 200 measured infrared and Raman lines of 41 crystals, half of the frequencies were within 1.6% and nine in ten within 7%, soft ones worst, but no intensity was compared with a measurement."}, "notes": ["By symmetry, the optical modes are 12Ag + 6Bg, seen in Raman spectra alone; and 5Au + 10Bu, seen in infrared spectra alone.", "Only a few kinds of bond are examined in naming a mode's motion, so it may also stretch others.", "The lines are at their harmonic, transverse frequencies, and a negative one is imaginary. Stability away from Γ wasn't calculated. Intensities are areas, averaged over directions and for a mole of the formula as it's written. A relative one has the largest as 100, and is null where symmetry forbids the line. Brackets give the direction of the field that is absorbed. Only the main shares of the kinetic energy are given."], "caution": "Some of these results are doubtful; see the notes after them.", "structure": {"cell": {"a": 15.691, "b": 3.849, "c": 12.05, "beta": 124.97}, "sites": [["As", "4i", 0.1293, 0, 0.4377], ["As", "4i", 0.1836, 0, 0.0597], ["Se", "4i", 0.1675, 0, 0.8498], ["Se", "4i", 0.2973, 0, 0.6496], ["Se", "4i", 0.4084, 0, 0.4375], ["Se", "4i", 0.467, 0, 0.0671]], "relaxed_in": "r²SCAN+rVV10", "starting_structure": "a guess, made by putting other elements into another crystal's structure, and relaxing or resizing it with learned potentials"}, "values": {"infrared_active_lines": 15, "strongest_line_cm-1": null, "as_calculated_for_the_unstable_structure": {"strongest_line_cm-1": null, "its_intensity_km_per_mol": null, "total_intensity_km_per_mol": 1722, "highest_polar_longitudinal_frequency_cm-1": 280, "lines": [{"frequency_cm-1": -76, "symmetry": "Au (∥ b)", "relative_intensity": 100, "raman_active": false, "kinetic_energy": "As 66%, Se 34%", "motion": "stretches As–Se"}, {"frequency_cm-1": -59, "symmetry": "Au (∥ b)", "relative_intensity": 13, "raman_active": false, "kinetic_energy": "As 81%, Se 19%", "motion": "stretches As–Se"}, {"frequency_cm-1": 26, "symmetry": "Au (∥ b)", "relative_intensity": 2, "raman_active": false, "kinetic_energy": "Se 80%, As 20%"}, {"frequency_cm-1": 26, "symmetry": "Bu (⊥ b)", "relative_intensity": 0, "raman_active": false, "kinetic_energy": "Se 70%, As 30%"}, {"frequency_cm-1": 37, "symmetry": "Bg", "relative_intensity": null, "raman_active": true, "kinetic_energy": "As 69%, Se 31%", "motion": "stretches As–Se"}, {"frequency_cm-1": 43, "symmetry": "Bg", "relative_intensity": null, "raman_active": true, "kinetic_energy": "As 90%", "motion": "stretches As–Se"}, {"frequency_cm-1": 55, "symmetry": "Bu (⊥ b)", "relative_intensity": 0, "raman_active": false, "kinetic_energy": "Se 70%, As 30%"}, {"frequency_cm-1": 62, "symmetry": "Ag", "relative_intensity": null, "raman_active": true, "kinetic_energy": "Se 62%, As 38%"}, {"frequency_cm-1": 65, "symmetry": "Bg", "relative_intensity": null, "raman_active": true, "kinetic_energy": "Se 70%, As 30%"}, {"frequency_cm-1": 75, "symmetry": "Bg", "relative_intensity": null, "raman_active": true, "kinetic_energy": "Se 93%"}, {"frequency_cm-1": 79, "symmetry": "Ag", "relative_intensity": null, "raman_active": true, "kinetic_energy": "Se 56%, As 44%"}, {"frequency_cm-1": 94, "symmetry": "Bu (⊥ b)", "relative_intensity": 0, "raman_active": false, "kinetic_energy": "Se 84%, As 16%"}, {"frequency_cm-1": 104, "symmetry": "Bu (⊥ b)", "relative_intensity": 0, "raman_active": false, "kinetic_energy": "Se 80%, As 20%"}, {"frequency_cm-1": 118, "symmetry": "Au (∥ b)", "relative_intensity": 0, "raman_active": false, "kinetic_energy": "Se 100%"}, {"frequency_cm-1": 124, "symmetry": "Au (∥ b)", "relative_intensity": 0, "raman_active": false, "kinetic_energy": "Se 100%"}, {"frequency_cm-1": 130, "symmetry": "Ag", "relative_intensity": null, "raman_active": true, "kinetic_energy": "Se 64%, As 36%"}, {"frequency_cm-1": 137, "symmetry": "Ag", "relative_intensity": null, "raman_active": true, "kinetic_energy": "Se 72%, As 28%"}, {"frequency_cm-1": 141, "symmetry": "Bu (⊥ b)", "relative_intensity": 2, "raman_active": false, "kinetic_energy": "Se 96%"}, {"frequency_cm-1": 146, "symmetry": "Bg", "relative_intensity": null, "raman_active": true, "kinetic_energy": "Se 98%"}, {"frequency_cm-1": 147, "symmetry": "Bu (⊥ b)", "relative_intensity": 0, "raman_active": false, "kinetic_energy": "Se 98%"}, {"frequency_cm-1": 151, "symmetry": "Bg", "relative_intensity": null, "raman_active": true, "kinetic_energy": "Se 97%"}, {"frequency_cm-1": 166, "symmetry": "Ag", "relative_intensity": null, "raman_active": true, "kinetic_energy": "Se 91%"}, {"frequency_cm-1": 168, "symmetry": "Bu (⊥ b)", "relative_intensity": 7, "raman_active": false, "kinetic_energy": "As 59%, Se 41%", "motion": "stretches As–Se"}, {"frequency_cm-1": 170, "symmetry": "Ag", "relative_intensity": null, "raman_active": true, "kinetic_energy": "Se 94%"}, {"frequency_cm-1": 174, "symmetry": "Bu (⊥ b)", "relative_intensity": 31, "raman_active": false, "kinetic_energy": "As 61%, Se 39%", "motion": "stretches As–Se"}, {"frequency_cm-1": 182, "symmetry": "Ag", "relative_intensity": null, "raman_active": true, "kinetic_energy": "As 60%, Se 40%", "motion": "stretches As–Se"}, {"frequency_cm-1": 193, "symmetry": "Ag", "relative_intensity": null, "raman_active": true, "kinetic_energy": "As 78%, Se 22%", "motion": "stretches As–Se"}, {"frequency_cm-1": 255, "symmetry": "Ag", "relative_intensity": null, "raman_active": true, "kinetic_energy": "Se 64%, As 36%", "motion": "stretches As–Se"}, {"frequency_cm-1": 258, "symmetry": "Ag", "relative_intensity": null, "raman_active": true, "kinetic_energy": "Se 90%", "motion": "stretches Se–Se"}, {"frequency_cm-1": 263, "symmetry": "Ag", "relative_intensity": null, "raman_active": true, "kinetic_energy": "Se 86%", "motion": "stretches Se–Se"}, {"frequency_cm-1": 265, "symmetry": "Ag", "relative_intensity": null, "raman_active": true, "kinetic_energy": "Se 60%, As 40%", "motion": "stretches As–Se"}, {"frequency_cm-1": 273, "symmetry": "Bu (⊥ b)", "relative_intensity": 0, "raman_active": false, "kinetic_energy": "As 57%, Se 43%", "motion": "stretches As–Se"}, {"frequency_cm-1": 279, "symmetry": "Bu (⊥ b)", "relative_intensity": 0, "raman_active": false, "kinetic_energy": "As 55%, Se 45%", "motion": "stretches As–Se"}]}}, "ground_state": {"method": "r²SCAN+rVV10", "program": "dft", "energy_above_hull_meV_per_atom": 37, "magnetic_order": "none"}, "notes_on_the_results": {"notes": ["The mode at 76i cm⁻¹ would give the strongest line if its frequency were real. No line or strength counts as a value, since the structure is unstable.", "The Born charges, as means over directions and each element's atoms, are 4.42 for As and −2.21 for Se. A line's dipole needn't follow from the mean Born charges, since their principal values run from 0.36 to 8.30 for As and from −4.42 to 0.32 for Se.", "An imaginary frequency means that in r²SCAN+rVV10 the crystal would distort along that vibration. Moving the atoms along the vibration at 76i cm⁻¹ would lower the space group to C2.", "The remaining notes are on the crystal's structure and ground state.", "Another structure of this formula, one from Alexandria in space group C2, lies 22 meV per atom below the crystal.", "At its size, the gap in r²SCAN+rVV10 is typically 20 to 40% too narrow, by our tests, and can be under half the real one."]}, "run_times": {"this_property": ["r²SCAN+rVV10 finite-difference Γ-point phonons with their ground state (12 atoms, 120 k-points): 2.7 min on 16 vCPUs (AMD EPYC).", "r²SCAN DFPT permittivity and Born charges with their ground state (12 atoms, 120 k-points, 540-point k-mesh for the density and further k-points of its own for the field's response): 2.3 min on 16 vCPUs (AMD EPYC).", "Together these used 79 vCPU-minutes."]}}